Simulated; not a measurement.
{"formula": "Na3Ba2NpSe6", "space_group": "C2/m", "property": "relaxed structure and formation energy", "method": {"name": "r²SCAN+rVV10", "program": "dft", "known_error": "On compounds of Pa to Cm in our tests, with or without rVV10, it missed over 50 measured formation enthalpies by 0.07 to 0.08 eV per atom and 147 volumes by 2.2% on average. Its competing phases and elements may have used any of our builds."}, "notes": ["A learned potential took the relaxation's first steps, and DFT finished it. No distortion of lower symmetry was looked for, except any that an order of spins or orbitals brings, so the crystal may be unstable against one.", "The values with spin–orbit coupling rest on a further run, with no atom moved and the spins started along c. All the others leave it out. With Pa to Cm we haven't tested the coupling's effect on the formation energy against measurement, and it can differ much between functionals and between programs.", "In our tests the cohesive energies of Th to Cm missed by up to 1 eV per atom.", "A label such as Na1 counts that element's sites, in the structure's order.", "The formation energy is relative to bcc Na, bcc Ba, α-Np and trigonal Se.", "Our list of phases has no other structure of this formula, so none was compared.", "A partly filled 5f shell has several states in r²SCAN, and a calculation can end in one that is up to 0.1 eV per atom above the lowest, with another gap and another ranking of the magnetic orders.", "The moments on neptunium are the spins alone, without the orbital moment, which opposes the spin and is usually as large or larger. The real moments on neptunium, and their order, may be quite different, or they may vanish.", "Neptunium has no stable isotope, so this crystal is radioactive.", "r²SCAN+rVV10 can choose the wrong magnetic order, or give one to a crystal that really has none."], "values": {"formation_energy_eV_per_atom": -1.674, "energy_above_hull_meV_per_atom": 70, "cohesive_energy_eV_per_atom": 4.09, "band_gap_eV": 0.71, "gap_is_direct": false, "least_direct_gap_eV": 0.81, "density_g_per_cm3": 4.98, "volume_Å3_per_atom": 29.31, "magnetic_order": "antiferromagnetic", "kind_of_order_is_decided_in_this_method": true, "net_moment_μB_per_formula_unit": 0.0, "formation_energy_with_spin_orbit_eV_per_atom": -1.68, "band_gap_with_spin_orbit_eV": 0.68, "dimensions_of_bonding": 3, "is_polar": false, "nearest_neighbours_Å": {"Np–Se": 2.74, "Na–Se": 2.96, "Ba–Se": 3.2}, "neighbours": {"Na1": "6 Se (4 at 2.96 and 2 at 3.45 Å) [NaSe₆ octahedron, uneven bonds, angles 83 to 97°]", "Na2": "6 Se (2 at 2.98, 2 at 3.00 and 2 at 3.39 Å) [NaSe₆ octahedron, uneven bonds, angles 82 to 98°]", "Ba": "6 Se (2 at 3.20, 2 at 3.22 and 2 at 3.24 Å) [BaSe₆ octahedron, angles 75 to 97°]", "Np": "6 Se (2 at 2.74 and 4 at 2.82 Å) [NpSe₆ octahedron]", "Se1": "1 Np at 2.74 Å, 3 Na (2 at 3.00 and 1 at 3.45 Å) and 2 Ba at 3.20 Å", "Se2": "1 Np at 2.82 Å, 3 Na (1 at 2.96, 1 at 2.98 and 1 at 3.39 Å) and 2 Ba at 3.22 and 3.24 Å"}, "lowest_mixture_of_other_formulas": [{"formula": "Na2NpSe3", "space_group": "C2/m", "share_of_atoms": 0.5, "formation_energy_eV_per_atom": -1.562, "structure_is_from": "Alexandria"}, {"formula": "BaSe", "space_group": "Fm-3m", "share_of_atoms": 0.333, "formation_energy_eV_per_atom": -2.395, "structure_is_from": "the Materials Project"}, {"formula": "Na2Se2", "space_group": "P6_3/mmc", "share_of_atoms": 0.167, "formation_energy_eV_per_atom": -0.987, "structure_is_from": "the Materials Project"}], "energy_above_that_mixture_meV_per_atom": 70}, "structure": {"cell": {"a": 7.811, "b": 13.457, "c": 7.185, "beta": 111.31}, "sites": [["Na", "2a", 0, 0, 0], ["Na", "4g", 0, 0.3362, 0], ["Ba", "4h", 0, 0.1685, 0.5], ["Np", "2d", 0, 0.5, 0.5], ["Se", "4i", 0.2883, 0, 0.732], ["Se", "8j", 0.2303, 0.3543, 0.7495]], "relaxed_in": "r²SCAN+rVV10", "before_relaxation": {"source": "a calculated one from the Alexandria database", "space_group": "C2/m", "cell": {"a": 7.835, "b": 13.688, "c": 7.384, "beta": 110.61}, "sites": [["Na", "2a", 0, 0, 0], ["Na", "4g", 0, 0.3464, 0], ["Ba", "4h", 0, 0.169, 0.5], ["Np", "2d", 0, 0.5, 0.5], ["Se", "4i", 0.2837, 0, 0.7268], ["Se", "8j", 0.2236, 0.3562, 0.7423]]}}, "notes_on_the_results": {"notes": ["The hull is built from a list of measured and predicted phases of these elements, in the same method. Most of those were relaxed by a learned potential and then loosely by DFT, which in a few left the potential's cell as it was. Where a further search of such a phase's structure and magnetic order ended lower and lowers the hull, that result counts.", "Through its 6 Se, each Na shares edges with 6 Na, 4 Ba and 2 Np, and corners with 4 Ba and 2 Np. Through its 6 Se, Ba shares edges with 6 Na, 3 Ba and 3 Np, and corners with 6 Na. Through its 6 Se, Np shares edges with 6 Na and 6 Ba, and corners with 6 Na.", "Its gap is called direct or indirect in the zone of the magnetic cell, which is twice as large as the crystal's primitive cell and folds its bands. r²SCAN puts the filled 5f levels of neptunium too high and the empty ones too low, so the real gap may be much wider than r²SCAN's."]}, "run_times": {"relaxation_and_ground_state": ["The learned potential PET-OMat, first guess at the structure, which DFT may not use (12 atoms): 8 s on 4 vCPUs (Intel Xeon).", "r²SCAN+rVV10 single point, 2 runs (12 atoms): 45 s (60 k-points, light settings) and 2.2 min (30 k-points, spin-polarised) on 4 vCPUs (Intel Xeon).", "r²SCAN+rVV10 single point, 11 runs (spin-polarised): from 25 s (24 atoms, 30 k-points, light settings) to 7.3 min (24 atoms, 80 k-points) on 16 vCPUs, summing to 21 min.", "r²SCAN+rVV10 relaxation, 2 runs (spin-polarised): 4.5 min (12 atoms, 60 k-points, 8 steps) and 7.0 min (24 atoms, 32 k-points, 2 steps) on 16 vCPUs (Intel Xeon).", "r²SCAN+rVV10 single point with band energies, 4 runs (24 atoms, spin-polarised): from 2.0 min (24 k-points, bands at 13 k-points) to 4.5 min (80 k-points, bands at 61 k-points) on 16 vCPUs (Intel Xeon), summing to 14 min.", "r²SCAN+rVV10+SOC single point with band energies (24 atoms, 24 k-points, bands at 13 k-points): 12 min on 16 vCPUs (Intel Xeon).", "Together these used 16 vCPU-hours."]}}